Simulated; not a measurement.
{"formula": "Cu2MgSiTe4", "space_group": "I-42m", "property": "point defect", "of": {"defect": "Mg on Cu's site"}, "method": {"name": "r²SCAN+rVV10 supercell at one k-point, searched from several starting structures in PBEsol, corrected for its size, and set against HSE06's band edges", "program": "VASP 6.6.1, with our DFT code for the band edges and the permittivity, and pydefect 0.10.1 for the correction", "known_error": "This sort of defect wasn't checked systematically, but donors' levels deeper than 0.1 eV were 0.4 eV from measured ones on average, and anion vacancies' 0.6 eV; formation energies were 0.5 eV off for Schottky and Frenkel pairs, nearly all in halides, and a like calculation of neutral oxygen vacancies was 0.8 eV off."}, "notes": ["Charges from +1 to −1 were calculated, in a supercell of 48 atoms whose images lie 11.3 Å apart. There, at one mean-value k-point, away from Γ, VASP relaxed eight defect structures with PBEsol, and then, with r²SCAN+rVV10, the best at each charge that the defect held. A relaxation stops, often at its first step in the second functional, once it is predicted to gain under 4 meV more in the first or 8 meV in the second, and that gain is counted. One that runs out of steps may have up to 50 meV left. The size correction (after Kumagai and Oba) uses a static permittivity of 10.5 to 11.1 by axis.", "Only the nearest neighbours are listed, so longer bonds may be left out.", "The remaining notes are on the crystal's structure and ground state.", "r²SCAN+rVV10 puts Cu's and Ag's filled d levels too high, so such a compound's gap is typically 0.6 to 1.1 eV too narrow, and can close.", "With spin–orbit coupling a gap in r²SCAN+rVV10 is usually too narrow, so it needn't be nearer the real one than the gap without."], "caution": "Some of these results are doubtful; see the notes after them.", "values": {"host_band_gap_eV": 1.56, "stable_charges": [1, 0], "further_charges_may_be_stable": true, "transition_levels": [{"charges": "+1/0", "above_valence_band_eV": null, "below_conduction_band_eV": null}], "formation_energy_with_fermi_level_at_valence_band_top_eV": {"+1": 0.07, "0": null}, "formation_energy_with_fermi_level_in_mid_gap_eV": 0.85, "growth_for_these_energies": {"favours_the_defect": "most", "chemical_potentials_from_elements_at_0_K_eV": {"Mg": -1.91, "Cu": -0.1}, "in_equilibrium_with": ["the phases into which the crystal would decompose, in its place", "solid Cu₄Si from our own calculations", "solid MgTe from the Materials Project", "solid Si₂Te₃ from our own calculations", "solid Cu₃SiTe₄ from Alexandria"]}}, "structure": {"cell": {"a": 6.11, "c": 11.741}, "sites": [["Cu", "4d", 0, 0.5, 0.25], ["Mg", "2a", 0, 0, 0], ["Si", "2b", 0, 0, 0.5], ["Te", "8i", 0.232, 0.232, 0.3667]], "relaxed_in": "r²SCAN+rVV10", "starting_structure": "a calculated one, made by putting other elements into a structure from the Materials Project or the Crystallography Open Database and relaxing it with the learned potential PET-OMat"}, "ground_state": {"method": "r²SCAN+rVV10", "program": "our DFT code", "energy_above_hull_meV_per_atom": 25, "magnetic_order": "none"}, "notes_on_the_results": {"notes": ["Aligned by the mean electrostatic potential, HSE06's valence-band top lies 0.45 eV below r²SCAN+rVV10's, and its conduction-band bottom 0.09 eV above r²SCAN+rVV10's, whose gap is 1.02 eV with the supercell's settings. These values leave out spin–orbit coupling, which narrows the ground state's gap by 0.15 eV. Unless it is said below, a deep level stays put while those edges move, so its depth changes by that edge's shift.", "The level (+1/0) isn't settled: at a charge of 0, the search for a trapped electron found only one that has at most a quarter of its orbital on any one atom, and whose depth this method can't give. It isn't known whether the defect can turn negative.", "At a charge of +1, it has 4 Te at 2.74 Å, where Cu had 4 Te at 2.56 Å.", "These energies put the crystal 25 meV per atom above its competing phases of other formulas, which is within the functional's error, so it is taken as level with them, which narrows the chemical potentials' range or fixes them.", "At a charge of −1 the extra electrons spread widely from each of the search's usual starting structures that settled in PBEsol, whose conduction band lies too low. So three distorted starting structures were relaxed again at a k-point where that band lies 0.23 eV higher. None gave a settled structure with those electrons localised in the gap. A DX centre isn't ruled out.", "These further numbers aren't settled. By r²SCAN+rVV10's own states, at +1, 0 and −1, (+1/0) lies 0.03 eV inside the conduction band. A carrier in a wide orbital is counted from its band edge there, and moves with it from r²SCAN to HSE06. The energy of an electron in a wide orbital depends on the cell. At its one k-point, the perfect crystal's lowest empty level lies 0.26 eV above the conduction-band bottom. At a charge of 0 the search for a trapped electron found one that is bound by 0.04 eV, but only 20% of it lies on its leading atom. The distortion that traps the electron costs 0.43 eV, so that its light would peak at 1.09 eV.", "These numbers aren't settled, and are only for information. With the Fermi level at the valence-band top, the formation energy came out at 1.59 eV or less at a charge of 0. A bound isn't a run's energy, but that of the next charge with a weakly bound carrier added.", "With the Fermi level at the valence-band top, the formation energy is 3.45 eV at a charge of −1. By these runs that charge is never stable, and in a larger cell the defect may not keep it."]}, "run_times": {"this_property": ["Our DFT code, r²SCAN single point, 2 runs (8 atoms): 13 s (75 k-points) and 15 s (200 k-points) on 4 vCPUs (Intel Xeon).", "Our DFT code, r²SCAN single point with band energies, 3 runs (8 atoms): from 6 s (75 k-points, bands at 14 k-points) to 10 s (75 k-points, bands at 49 k-points) on 4 vCPUs, summing to 24 s.", "Our DFT code, HSE06 single point with band energies (8 atoms, 75 k-points, bands at 4 k-points): 74 s on 16 vCPUs (AMD EPYC).", "Our DFT code, r²SCAN DFPT Γ-point phonons, permittivity and Born charges with their ground state (8 atoms, 5×5×5 k-mesh, further k-points of its own for the field's response): 60 s on 16 vCPUs (AMD EPYC).", "pydefect, finite-size charge corrections, 11 runs: 1 to 2 s each on 4 vCPUs (AMD EPYC), summing to 21 s.", "Its runs, timed or not, include those on the perfect crystal, and any on an element, but not those behind its hull of competing phases."]}}